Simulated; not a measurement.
{"formula": "MgNbTeO6", "space_group": "P-31c", "property": "electric field gradients and quadrupole couplings", "method": {"name": "r²SCAN", "program": "dft", "known_error": "In our tests on 74 crystals, none a known magnet or with a U, 83 quadrupole couplings lay typically 10% from the measured ones, but small ones can be far off, and in four salts with nearly degenerate d orbitals Fe's Mössbauer splittings were mostly 1.6 to 3 times too large."}, "notes": ["The gradients are for atoms at rest. Vzz is the tensor's principal value of largest size. A coupling is the size of eQVzz/h, for the isotope's tabulated quadrupole moment Q (Stone, IAEA, INDC(NDS)-0833, 2021).", "Spin–orbit coupling is left out, which can move the gradients at and beside Te. In our tests it moved some heavy elements' by next to nothing, and Bi's in Bi₂Se₃ by over half.", "The gradients are those of the magnetic state, whose order, uneven filling of the orbitals or slight distortion can give a site a gradient or an asymmetry that the structure's symmetry forbids. Where it makes a site's atoms differ, the largest is given. An NQR line leaves out the hyperfine field of that order, which would split it.", "The remaining notes are on the crystal's structure and ground state.", "Without a U, r²SCAN can turn an insulating oxide or halide with moments into a metal.", "r²SCAN can give a metal moments that are too large, or that the real one lacks, and can choose the wrong order."], "caution": "Some of these results are doubtful; see the notes after them.", "structure": {"cell": {"a": 5.266, "c": 8.958}, "sites": [["Mg", "2b", 0, 0, 0], ["Nb", "2c", "1/3", "2/3", 0.25], ["Te", "2d", "2/3", "1/3", 0.25], ["O", "12i", 0.002, 0.3494, 0.1324]], "relaxed_in": "r²SCAN", "starting_structure": "a calculated one from the Alexandria database"}, "values": {"sites": {"Mg": {"Vzz_1e21_V_per_m2": 0.3, "asymmetry": 0.0, "isotope": "25Mg", "quadrupole_coupling_size_MHz": 1.43, "highest_NQR_line_MHz": 0.428}, "Nb": {"Vzz_1e21_V_per_m2": 7.91, "asymmetry": 0.0, "Vzz_axis": "along c", "isotope": "93Nb", "quadrupole_coupling_size_MHz": 61.2, "highest_NQR_line_MHz": 10.2}, "Te": {"Vzz_1e21_V_per_m2": 1.26, "asymmetry": 0.0}, "O": {"Vzz_1e21_V_per_m2": 9.13, "asymmetry": 0.42, "isotope": "17O", "quadrupole_coupling_size_MHz": 5.65, "highest_NQR_line_MHz": 1.64}}}, "ground_state": {"method": "r²SCAN", "program": "dft", "energy_above_hull_meV_per_atom": 213, "magnetic_order": "ferromagnetic", "kind_of_order_is_decided_in_this_method": false}, "notes_on_the_results": {"notes": ["By Löwdin's projections, Nb's d orbitals hold 3.06 electrons, and dxy + dx²−y² − (dxz + dyz)/2 − dz² is +0.05, with z along the axis of Vzz. These counts move charge from anions to cations, so they compare only between sites with like neighbours, and to about 0.03 electron. A positive imbalance makes Vzz more positive, but uneven p orbitals, which aren't counted, often outweigh it.", "At Mg, Te and O, a coarser mesh of k-points may change the gradient by up to a quarter, or by 0.04 × 10²¹ V/m² where it is small.", "The remaining notes are on the crystal's structure and ground state.", "The magnetic order is undecided, since the lowest states are too close to rank with confidence.", "The Nb ions lie on a symmetry axis and, by a rough count from the net moment, may have their d level partly filled, and no run started from a Jahn–Teller distortion that alternates from ion to ion. So r²SCAN could have missed a gap that needs such a distortion, or an order of the orbitals or charges.", "By the formula's charges, its Te has a partly filled s shell, so in the real crystal those ions may split into two valences, and have no moments. In our tests the lowest forms of BaBiO₃, SrBiO₃ and BiO₂ had two Bi sites and no moments."]}, "run_times": {"this_property": ["r²SCAN single point with electric field gradients, 2 runs (18 atoms, spin-polarised): 15 s (600 k-points) and 62 s (1,008 k-points) on 16 vCPUs.", "r²SCAN single point (18 atoms, 600 k-points, spin-polarised): 37 s on 16 vCPUs (Intel Xeon).", "Together these used 30 vCPU-minutes."]}}